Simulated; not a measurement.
{"formula": "Pa2SCl8", "space_group": "C2/m", "property": "spin–orbit splittings at the band edges", "method": {"name": "r²SCAN with spin–orbit coupling", "program": "dft", "known_error": "In our tests on 11 semiconductors with no atom heavier than tellurium, r²SCAN's split-off energies were typically 5% under the measured ones (in Carrier and Wei, arXiv:cond-mat/0403409), while its gaps are usually too narrow, and its spin splittings have had only one test against measurement (Sakano et al., arXiv:1205.3005)."}, "notes": ["The bands, and so the gap, were made self-consistent with spin–orbit coupling, with no atom moved.", "The crystal has an inversion, which with time reversal keeps every level twofold, so no band's spins are split.", "Coordinates of k are in the reciprocal axes of the conventional cell.", "The remaining notes are on the crystal's structure and ground state.", "Few compounds of Pa have been made, so a missing competing phase is likelier than usual.", "Where empty 5f levels set the gap, that in r²SCAN+rVV10 can be far narrower than a hybrid functional's, and we haven't tested it against measurement.", "With spin–orbit coupling a gap in r²SCAN+rVV10 is usually too narrow, so it needn't be nearer the real one than the gap without."], "caution": "The crystal's structure or ground state is in some doubt; see the notes after the results.", "values": {"r²SCAN_gap_without_the_coupling_eV": 1.82, "r²SCAN_gap_with_the_coupling_eV": 1.58, "valence_top_at": "zone-boundary point k = (0.5, 0.5, −0.5)", "conduction_bottom_at": "zone-boundary point k = (0, 0, 0.5)", "valence_spin_splitting_meV": 0, "valence_spin_splitting_coefficient_α_eV_Å": 0, "conduction_spin_splitting_meV": 0, "conduction_spin_splitting_coefficient_α_eV_Å": 0}, "structure": {"cell": {"a": 13.462, "b": 8.405, "c": 7.291, "beta": 113.3}, "sites": [["Pa", "4i", 0.1931, 0, 0.0058], ["S", "2a", 0, 0, 0], ["Cl", "4i", 0.1286, 0, 0.6372], ["Cl", "4i", 0.2903, 0, 0.3761], ["Cl", "8j", 0.139, 0.313, 0.003]], "relaxed_in": "r²SCAN+rVV10", "starting_structure": "a calculated one from the Alexandria database"}, "ground_state": {"method": "r²SCAN+rVV10", "program": "dft", "energy_above_hull_meV_per_atom": 58, "magnetic_order": "none"}, "notes_on_the_results": {"notes": ["Without the coupling, neither edge is a threefold level that lies clear of the other bands, so no split-off energy is given.", "The remaining notes are on the crystal's structure and ground state.", "The crystal's relaxation moved far from the starting structure."]}, "run_times": {"this_property": ["r²SCAN single point, 2 runs (11 atoms): 7 s (30 k-points) and 15 s (105 k-points) on 4 vCPUs (Intel Xeon).", "r²SCAN single point with band energies, 2 runs (11 atoms, 30 k-points): 6 s (bands at 52 k-points) and 9 s (bands at 76 k-points) on 16 vCPUs.", "r²SCAN+SOC single point with band energies (11 atoms, 30 k-points, with a search for the band edges over many further k-points): 15 s on 16 vCPUs (Intel Xeon).", "Together these used 9.5 vCPU-minutes."]}}